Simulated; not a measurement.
{"film": "RhAl", "face": "RhAl(110)", "precursor": "Rh(Me-amd)(CO)2", "co_reactants": ["AlCl3", "H2"], "abbreviations": {"HMe-amd": "N,N'-dimethylacetamidine, C4H10N2", "Me-amd": "N,N'-dimethylacetamidinate, C4H9N2"}, "about": "A calculated cycle of thermal atomic layer deposition (ALD), in growth on one face of the film itself, so it says nothing of nucleation on another material. Its values are calculated, and use a measurement only where they say so. The precursor and the process may never have been tried, and volatility wasn't calculated. * marks an adsorbed species, (g) a gas and (s) a solid. Formulas show which atoms are joined, and no multiple bonds.", "caveat": "In rev-vdW-DF2's tests of this slab with Cl, CO and an adatom, a finer k-mesh than the energies' moved an energy of adsorption by up to 0.04 eV (2.3%), a wider cell (where the site was the same) by 0.009 eV (0.5%), and more held layers by 0.06 eV (3.7%), where the percentages are of those energies' mean size.", "series": ["Thermal ALD on RhAl(110) with AlCl3 and then H2, in which the metal's precursor changes", "Thermal ALD on RhAl(110) from Rh(Me-amd)(CO)2, in which the co-reactant changes", "Thermal ALD from Rh(Me-amd)(CO)2 and AlCl3 and then H2, in which the film or its face changes"], "conditions": "Rh(Me-amd)(CO)2 at 10 Pa for 2 s, then AlCl3 at 100 Pa for 10 s, then H2 at 100 Pa for 10 s, each followed by 5 s in vacuum. Single AlCl3 units are in equilibrium with larger molecules, which are taken to land as such units with no barrier.", "method": {"slab": "The slab was cut from the crystal at rev-vdW-DF2's lattice (a = 2.990 Å), and is 6.4 Å thick, with its lowest 50% of atoms held and Al and Rh outermost. In rev-vdW-DF2 it had the lowest surface energy of 8 endings of 5 low-index faces that aren't polar, each in its smallest cell, at chemical potentials midway between those of the film's equilibria with its two neighbouring solids.", "dft": "Plane-wave PAW DFT in our DFT code. Each adsorbed fragment and each step was calculated alone on a slab about 11 to 14 Å wide. Learned potentials proposed poses and paths, and rev-vdW-DF2 gave the structures and the adsorbates' harmonic vibrations. r²SCAN+rVV10, optB88-vdW and RPBE are single points on those. optB88-vdW is close kin to rev-vdW-DF2, so their agreement shows little. RPBE has no dispersion, and can leave a molecule unbound on those structures, which acts as a false barrier to its landing, so its kinetics means little for bulky precursors.", "network": "The steps were listed by rule: the loss of each ligand, the scissions of small fragments, chosen transfers of H and of ligands, and the ways to volatile products. A step outside that list may be faster. A metal complex or silane that any of our cycles doses is taken only in the pose in which it lands, even where a step makes it on the face. Some have a form that is lower by 0.2 to about 2 eV, so such a step can be far too slow. A larger ligand breaks down only by the one or two routes that a rough search with the learned potential PET-MAD found easiest, and takes H in one order. That choice matters: for one Ru precursor, adding other cycles' carbon fragments cut the growth 7 to 600 times, and the precursor's own deposition thousands of times. The co-reactant by itself runs on all this cycle's steps, which depend on the precursor's ligands, so its own deposit, and whether growth counts as self-limited, can differ greatly between cycles on one face.", "rates": "Harmonic transition-state theory, on the adsorbates' own modes less a saddle's lowest, with those under 50 cm⁻¹ raised to that, and ideal gases with their full entropy. There's no tunnelling, and equivalent paths count once. Diffusion and a molecule's landing in its adsorbed state are assumed to have no barrier. An atom joins or leaves a solid, with no barrier, as a bare adatom. On a flat face a lone one usually lies well above the solid, so the last ligand may leave more easily at a real step or island. A metal atom can also do so with one of the face's O, as at a kink, and in a further run with one halogen. Either can give etching, which may or may not be real. Where DFT's layers of a compound film's own elements, or of Al or Zn, gather into islands, atoms also pass straight between those and the solids, which can speed etching as well as growth, though a step's values are a lone adatom's. Other atoms first have to leave theirs.", "simulation": "Our own mean-field rate equations, with 15 sites a nm² and nothing fitted to measurements, ran from the clean face for up to 100 cycles. Residues can go on building up for thousands, so even a growth that isn't marked as still changing may later fall, or stop. By-products never return, one with a metal, Si or B but no C or H leaves no faster than its vapour pressure in that functional allows (where it isn't also a reactant, and the calculated solids and 100 Pa of O2 can make it up; RPBE's is often many powers of ten above the others', and can give false etching), and the face keeps its structure. In a cycle, residues stay on top and block the face, and a solid that their chemical potentials favour is only noted. The precursor was also run by itself, on the steps that all its cycles on this face share, and once more with its metal's carbides, nitrides, oxides and phosphides free to grow and one atomic layer of the film within reach. Any carbon of its own can also become graphite, with no barrier, in a third such run, and in no other. In those three its own O, and its N except on a nitride, are crowded as its other fragments are. No other solid has a surface of its own, so the model can miss the growth of an oxide that ends a real window. The cycles ended sooner only where they repeated exactly, or were very slow to integrate. Any others are marked as still changing if their deposit varied by over 5% plus 0.005 atoms a nm² in the last 30, unless they swing. A swing's mean can depend on the time steps. The metal and each calculated compound of the film's two elements can grow, with no barrier to nucleation or to mixing, though a bare metal atom reaches a compound only through its pure solid, and one atomic layer of the earlier film can react in each cycle, or in the whole of a reactant's run by itself. Many windows rest on that depth. Bare foreign adatoms that are under 1e-20 a site name no solid, unless the face also holds islands of them, or bare carbon chains. A gas whose solids weren't calculated is assumed to have another halide's vapour pressure: RhCl3 takes RhI3's. In rev-vdW-DF2 at 300 °C, 37 pairs of one metal's like chlorides, bromides and iodides, of which at least one was under 100 Pa, differed by a mean 0.8 powers of ten (6% of the free energy of vaporisation), and Mo's and Rh's fluorides by up to 4.", "crowding": "A fragment's binding weakens as in DFT's layers of it, or of one with the same two or more atoms other than H, and steeply beyond the densest, which a small cell can make too sharp for a large ligand. Any other, and NH3, is raised by the layer's spreading pressure times its van der Waals footprint, and if it's volatile by at most its binding. Any attraction in DFT's layers is left out, unless single atoms gather into islands. A gas with a calculated vapour pressure counts as volatile above 1e-4 Pa, a sharp switch that can itself start or stop the growth. Only this cycle's own layers lend their curves, so another cycle on this face may crowd the same fragment differently. A molecule that may lie on top of the layer takes almost no room, so one that evaporates slowly can pile up past a layer. A metal complex's saddle is raised as its reactants are, and any other by the mean of its two sides. There are no hydrogen bonds between unlike species, so NH3 and H2O are hindered too much. In 5678 of our rev-vdW-DF2 calculations of a fragment or a saddle in a layer of another, made after this rule was chosen, the mean rise was 0.52 eV, and 0.80 eV by this rule, whose mean error was 0.50 eV (77% of the rises' mean size). 40% of those layers were of O, CO, Cl or F, and 75% on pure metals. A full layer can jam, since a step's products need their whole size in it, which can give a false lack of growth. Growth can be very sensitive to those sizes: making one residue 7% smaller cut one cycle's a hundredfold, and giving fragments that differ only in H their own sizes, in place of one, moved some onsets by over 200 K, in several functionals alike. The model also assumes that H crowds only H, that bare metal atoms crowd only each other, that a co-reactant's own O, N, halogen, Si, B, Al or Zn species crowd only each other (but for O beside a halide or oxide precursor), and that all the rest crowd each other. In DFT's layers those groups do crowd each other. The assumption stands in for a real layer's defects and for reactions on top of it, so the groups' amounts can add up to more than a real face holds. One further run has a single group. Where a layer was calculated in two cells, and its lone fragment binds more strongly in the wider one than in the narrower, that gain counts as part of the crowding here, also for the fragments that take its curve, and so isn't in the printed steps."}, "checks_against_measurements": ["This model missed our pass mark against published processes (70% of each outcome right, and temperatures within 50 K, better than guessing their median and 75% in order). So did an earlier version, whose cases guided its changes. It ran at its own doses, on flat faces, and is fitted to no case, but wasn't built blind to any. Growth counted, self-limited or not, at any temperature that the paper tried, unless one foreign solid stayed favoured. The figures are rev-vdW-DF2's. Its new cases are too few for a pass. Of 6 processes that grew the metal, it grew it in 3, but all of those are just old cases with one more dose. In 6 that grew an oxide or a nitride, it grew no metal, but nothing else either. For 7 precursors, its temperatures of decomposition were a mean 219 K from the published ones (42% of the absolute temperature; +162 K with its sign), or 120 K (23%; +40 K) if their carbon can become graphite, against 85 K for guessing their median. Many of the published ones are only upper bounds, and one is disputed. On the old cases, which are no test of the changes, it grew the metal in 19 of the 24 that did (RPBE in 4, and rev-vdW-DF2 in 2 if every adsorbate crowds every other), and wrongly in 3 of the 11 that didn't. It was off by 78 K (16%; +58 K) in 18 lowest reported temperatures of growth, against 47 K for guessing, and by 267 K (50%; +255 K) in 8 of decomposition, or 126 K (24%; +37 K) with graphite, against 86 K. Temperatures outside 50 to 650 °C count as those ends, and without graphite 9 of the 15 precursors didn't decompose below 650 °C. Most of the processes that grew the metal burn the ligands of Ru, Rh or Ir, and none confirms the model's growth from a chloride, or of a silicide or an aluminide.", "Against the tabulated enthalpies of 26 whole reactions of 12 precursors (halides, carbonyls and RuO₄), for each molecule of precursor, the mean absolute error was 1.57 eV (47% of the mean size) in rev-vdW-DF2, 1.59 (47%) in r²SCAN+rVV10, 1.94 (57%) in optB88-vdW and 1.76 (52%) in RPBE. Every one was too far uphill in every method, so the methods' spread doesn't show this error. VASP repeated three of them in all but RPBE, and was a further 0.05 to 0.36 eV uphill (2% to 13% of the error). In rev-vdW-DF2, 93 differences between them of over 0.3 eV (5.1 on average) were 15% off, and 95% had the right sign. So rev-vdW-DF2 missed our pass mark (0.5 eV and 15%). For 3 that burn two precursors' ligands, the mean absolute error was 5.53 eV (8.9% of the mean size) in rev-vdW-DF2, 4.46 (7.1%) in r²SCAN+rVV10, 5.67 (9.1%) in optB88-vdW and 4.88 (7.8%) in RPBE. So rev-vdW-DF2 missed our pass mark (the same).", "Against 15 barriers of small molecules on Ru, Rh, Ir and NiAl, derived from measurements (three are those of functionals that match molecular beams, one of them RPBE), the mean absolute error was 0.41 eV (46% of the mean size) in rev-vdW-DF2, 0.50 (55%) in r²SCAN+rVV10, 0.35 (39%) in optB88-vdW and 0.16 (18%) in RPBE. On average rev-vdW-DF2 put the 7 from the gas 0.56 eV (77%) too low, the 5 splittings on the surface 0.29 eV (31%) too low and the 3 recombinations 0.28 eV (22%) too high. In rev-vdW-DF2, 29 differences between them of over 0.2 eV (0.87 on average) were 58% off, and 86% had the right sign. So rev-vdW-DF2 missed our pass mark (0.2 eV and 25%, with differences under 50% off and 85% right in sign). RPBE met it. Trends between faces are barely tested. No measured case had a halogen, a precursor or a large ligand, or was on Mo or a silicide.", "Against 9 binding energies of H, O and small molecules on Ru, Rh and Ir, derived from measurements, the mean absolute error was 0.33 eV (29% of the mean size) in rev-vdW-DF2, 0.49 (43%) in r²SCAN+rVV10, 0.33 (29%) in optB88-vdW and 0.29 (25%) in RPBE. In rev-vdW-DF2, all of them were too strong. RPBE's error is mostly that of NH₃ and two alkanes, which it binds too weakly or not at all. In rev-vdW-DF2, 7 differences between them of over 0.2 eV (0.61 on average) were 25% off, and 100% had the right sign. So rev-vdW-DF2 missed our pass mark (0.2 eV and 25%, with differences under 50% off and 85% right in sign). Trends between faces are barely tested. No measured case had a halogen, a precursor or a large ligand, or was on Mo or a compound."], "this_network": {"fragments": 88, "steps": {"with a saddle": 136, "with no saddle on their lowest proposed path": 2, "with an estimated top": 3, "dropped, since a fragment of theirs falls apart by itself": 1}, "layers": 21}, "how_steps_are_given": "Each functional's list is the reaction energy and the barrier (electronic, in eV), and log10 of the rate constant per second at 200, 300 and 400 °C. All are for the bare face, and count from reactants that lie apart, so crowding changes them. A rate is the constant times each reactant's coverage, and a landing's is for one site at its dose's pressure. The bonds and the prefactor are rev-vdW-DF2's, and the prefactor goes with the electronic barrier at 300 °C. The lists of fastest steps rank only scissions, chosen transfers and desorption, and not additions or most other reverse steps, which may be faster.", "cycle": {"simulation": "rev-vdW-DF2's at 75 °C", "outcome": "unlimited growth, off the film's composition, with solid Al2O3 favoured", "its last cycle's balance for each Rh atom, to two figures, without traces but with side reactions, which an endless supply of gas can make huge": "Rh(Me-amd)(CO)2(g) + 0.4 [AlCl3]2(g) → Rh(s) + 0.81 AlCl3(g) + 0.98 CH3NC(CH3)NCH2(g) + 2 CO(g) + 0.5 H2(g)", "doubt": "For its gases to leave at 75 °C, the model's crowding has to weaken their binding: CH3NC(CH3)NCH2's by at least 1.1 eV. On a real face they may stay, or react in another way.", "route": "One closed route along that cycle's net flows, for one unit of Rh. Others run beside it, so its net reaction needn't be the balance. On balance this route takes up no AlCl3 and H2.", "net": {"reaction": "Rh(Me-amd)(CO)2(g) → Rh(s) + CH3NC(CH3)NCH2(g) + 2 CO(g) + 1/2 H2(g)", "electronic energy, and free energy at 200, 300 and 400 °C with each gas at 1 bar, in eV": {"rev-vdW-DF2": [2.49, 0.56, 0.22, -0.12], "r²SCAN+rVV10": [2.68, 0.76, 0.41, 0.07], "optB88-vdW": [2.44, 0.52, 0.17, -0.17], "RPBE": [2.4, 0.48, 0.14, -0.2]}, "agreement": "The functionals agree on the sign at 300 °C, where they differ by up to 0.27 eV, or 115% of its mean size.", "by_other_methods": {"about": "Enthalpy at 298 K, partly from measurement. The gases and the solid's free atoms are in each method, in Gaussians, with rev-vdW-DF2's vibrations. The atoms condense by their elements' measured enthalpies of sublimation (CRC Handbook, 2000), and a compound forms from its elements in rev-vdW-DF2. It has no spin–orbit coupling, whose lowering of a heavy atom would put deposition further downhill. No rate or simulation uses it. Against the tabulated enthalpies of 12 reductions of gaseous halides and oxides by H₂, the mean absolute error was 0.46 eV (20% of the mean size) in ωB97M-V, 0.55 (23%) in ωB97M(2) and 0.35 (15%) in CCSD(T). So ωB97M-V missed our pass mark (0.5 eV and 15%). On the 26 reactions by which the slabs' methods were checked, the mean absolute error was 0.72 eV (21% of the mean size) in ωB97M-V, 0.85 (25%) in ωB97M(2) and 0.32 (9.4%) in CCSD(T). On the 3 that burn ligands, the mean absolute error was 1.68 eV (2.7% of the mean size) in ωB97M-V, 1.68 (2.7%) in ωB97M(2) and 0.32 (2.1%) in CCSD(T) (on the 1 that gave a value). No scored case had Rh or Ir.", "enthalpy_at_25_°C_eV": {"CCSD(T)": 1.55, "ωB97M-V": 1.14, "ωB97M(2)": 1.81}}}, "doses": [{"dose": "Rh(Me-amd)(CO)2", "sum": "Rh(Me-amd)(CO)2(g) → Rh(s) + CH3NC(CH3)NCH2(g) + 2 CO(g) + 1/2 H2(g)", "steps": [{"step": "Rh(Me-amd)(CO)2(g) → Rh(Me-amd)(CO)2*", "rev-vdW-DF2": [-3.02, 0.0, 3.7, 3.7, 3.6], "r²SCAN+rVV10": [-3.42, 0.0, 3.7, 3.7, 3.6], "optB88-vdW": [-3.05, 0.0, 3.7, 3.7, 3.6], "RPBE": [-1.01, 0.0, 3.7, 3.7, 3.6]}, {"step": "Rh(Me-amd)(CO)2* → Rh(CO)2* + Me-amd*", "rev-vdW-DF2": [-0.73, 0.07, 12.2, 12.4, 12.4], "r²SCAN+rVV10": [-0.75, 0.09, 12.0, 12.2, 12.3], "optB88-vdW": [-0.72, 0.04, 12.6, 12.7, 12.7], "RPBE": [-0.83, 0.02, 12.8, 12.8, 12.8], "bonds_at_the_saddle": "Rh–N 2.59 Å", "log10_prefactor": 13.0}, {"step": "Me-amd* → CH3NC(CH3)NCH2* + H*", "rev-vdW-DF2": [-0.12, 0.69, 6.5, 7.6, 8.3], "r²SCAN+rVV10": [-0.16, 0.66, 6.8, 7.8, 8.5], "optB88-vdW": [-0.02, 0.79, 5.4, 6.6, 7.5], "RPBE": [0.13, 0.91, 4.2, 5.6, 6.7], "bonds_at_the_saddle": "C–H 1.54 Å", "log10_prefactor": 13.6}, {"step": "CH3NC(CH3)NCH2* → CH3NC(CH3)NCH2(g)", "rev-vdW-DF2": [2.6, 2.6, -7.7, -3.0, 0.2], "r²SCAN+rVV10": [2.86, 2.86, -10.5, -5.3, -1.7], "optB88-vdW": [2.6, 2.6, -7.7, -3.0, 0.2], "RPBE": [1.14, 1.14, 7.9, 9.8, 11.2], "log10_prefactor": 19.8}, {"step": "Rh(CO)2* → Rh(CO)* + CO*", "rev-vdW-DF2": [0.37, 0.65, 6.3, 7.5, 8.4], "r²SCAN+rVV10": [0.34, 0.61, 6.8, 8.0, 8.8], "optB88-vdW": [0.32, 0.63, 6.5, 7.7, 8.5], "RPBE": [0.16, 0.62, 6.7, 7.8, 8.6], "bonds_at_the_saddle": "Rh–C 2.63 Å", "log10_prefactor": 13.3}, {"step": "Rh(CO)* → Rh* + CO*", "rev-vdW-DF2": [0.17, 0.42, 8.1, 8.8, 9.4], "r²SCAN+rVV10": [0.16, 0.38, 8.6, 9.2, 9.7], "optB88-vdW": [0.18, 0.46, 7.7, 8.5, 9.1], "RPBE": [0.15, 0.56, 6.6, 7.6, 8.4], "bonds_at_the_saddle": "Rh–C 2.50 Å", "log10_prefactor": 12.6}, {"step": "CO* → CO(g)", "times": "2", "rev-vdW-DF2": [1.88, 1.88, -3.6, -0.3, 2.0], "r²SCAN+rVV10": [2.06, 2.06, -5.5, -1.9, 0.7], "optB88-vdW": [1.81, 1.81, -2.9, 0.3, 2.5], "RPBE": [1.52, 1.52, 0.2, 2.9, 4.7], "log10_prefactor": 16.3}, {"step": "2 H* → H2*", "times": "1/2", "rev-vdW-DF2": [0.47, 0.48, 7.8, 8.9, 9.7], "r²SCAN+rVV10": [0.49, 0.49, 7.6, 8.8, 9.6], "optB88-vdW": [0.45, 0.48, 8.0, 9.1, 9.9], "RPBE": [0.43, 0.45, 8.3, 9.3, 10.0], "bonds_at_the_saddle": "H–H 1.18 Å", "log10_prefactor": 13.2}, {"step": "H2* → H2(g)", "times": "1/2", "rev-vdW-DF2": [0.52, 0.52, 9.4, 10.3, 10.9], "r²SCAN+rVV10": [0.71, 0.71, 7.3, 8.5, 9.4], "optB88-vdW": [0.41, 0.41, 10.5, 11.2, 11.6], "RPBE": [0.3, 0.3, 11.7, 12.1, 12.5], "log10_prefactor": 14.8}, {"step": "Rh* → Rh(s)", "reaction_energy_eV": {"rev-vdW-DF2": -1.04, "r²SCAN+rVV10": -1.07, "optB88-vdW": -0.93, "RPBE": -0.76}}]}]}, "competing_reactions": {"fastest_steps_of_each_reactant_and_ligand": {"Rh(Me-amd)(CO)2*": [{"step": "Rh(Me-amd)(CO)2* → Rh(CO)2* + Me-amd*", "values": "as above"}, {"step": "Rh(Me-amd)(CO)2* → Rh(Me-amd)(CO)* + CO*", "rev-vdW-DF2": [-0.73, 8.4, 9.3, 10.0], "r²SCAN+rVV10": [-0.8, 8.3, 9.3, 9.9], "optB88-vdW": [-0.68, 0.56, 8.0, 9.0, 9.7], "RPBE": [-0.7, 0.25, 11.3, 11.7, 12.0], "bonds_at_the_saddle": "Rh–C 2.89 Å", "log10_prefactor": 13.9}, {"step": "Rh(Me-amd)(CO)2* → Rh(CH3NC(CH3)NCH2)(CO)2* + H*", "rev-vdW-DF2": [-0.17, 6.2, 7.6, 8.6], "r²SCAN+rVV10": [-0.25, 0.92, 5.7, 7.2, 8.3], "optB88-vdW": [-0.05, 0.97, 5.3, 6.8, 7.9], "RPBE": [0.0, 0.77, 7.3, 8.5, 9.4], "bonds_at_the_saddle": "C–H 2.00 Å", "log10_prefactor": 15.3}, {"step": "Rh(Me-amd)(CO)2* → Rh(Me-amd)(CO)2(g)", "rev-vdW-DF2": [3.02, 3.02, -11.5, -6.0, -2.2], "r²SCAN+rVV10": [3.42, 3.42, -15.7, -9.5, -5.1], "optB88-vdW": [3.05, 3.05, -11.8, -6.2, -2.4], "RPBE": [1.01, 1.01, 10.0, 11.7, 12.9], "log10_prefactor": 20.6}], "AlCl3*": [{"step": "AlCl3* → AlCl2* + Cl*", "rev-vdW-DF2": [-0.16, 0.0, 12.9, 12.9, 12.8], "r²SCAN+rVV10": [-0.18, 0.0, 13.0, 13.1, 13.1], "optB88-vdW": [-0.12, 0.02, 12.5, 12.5, 12.6], "RPBE": [-0.13, 0.06, 12.2, 12.3, 12.3], "bonds_at_the_saddle": "Al–Cl 2.92 Å", "log10_prefactor": 12.9}, {"step": "AlCl3* → AlCl3(g)", "rev-vdW-DF2": [1.94, 1.94, -3.5, -0.1, 2.3], "r²SCAN+rVV10": [2.15, 2.15, -5.7, -1.9, 0.7], "optB88-vdW": [1.94, 1.94, -3.5, -0.1, 2.2], "RPBE": [0.94, 0.94, 7.1, 8.6, 9.7], "log10_prefactor": 16.9}], "H2*": [{"step": "H2* → 2 H*", "rev-vdW-DF2": [-0.47, 0.01, 13.0, 13.1, 13.1], "r²SCAN+rVV10": [-0.49, 0.0, 13.0, 13.1, 13.1], "optB88-vdW": [-0.45, 0.03, 13.0, 13.1, 13.1], "RPBE": [-0.43, 0.02, 13.0, 13.1, 13.1], "bonds_at_the_saddle": "H–H 1.18 Å", "log10_prefactor": 13.2}, {"step": "H2* → H2(g)", "values": "as above"}], "Me-amd*": [{"step": "Me-amd* → CH3NC(CH3)NCH2* + H*", "values": "as above"}], "CO*": [{"step": "CO* → CO(g)", "values": "as above"}, {"step": "CO* → C* + O*", "rev-vdW-DF2": [1.41, 2.69, -16.0, -11.1, -7.7], "r²SCAN+rVV10": [1.41, 2.88, -17.9, -12.7, -9.0], "optB88-vdW": [1.26, 2.67, -15.8, -10.9, -7.5], "RPBE": [1.98, 3.08, -20.1, -14.5, -10.6], "bonds_at_the_saddle": "C–O 1.78 Å", "log10_prefactor": 12.6}]}, "the_precursor_alone": {"about": "One dose and purge of the precursor on the clean face at 400 °C, in rev-vdW-DF2's simulation.", "gases_given_off_less_taken_up_per_nm2": {"CO(g)": 85000, "Rh(Me-amd)(CO)2(g)": -43000, "CH3NC(CH3)NCH2(g)": 23000, "H2(g)": 22000, "HCN(g)": 20000, "CH3CHNCH3(g)": 19000, "C2H2(g)": 350}, "left_on_each_nm2": {"CN*": 2.1, "C2*": 1.7}, "one_of_its_routes": "Rh(Me-amd)(CO)2(g) → Rh(s) + CH3NC(CH3)NCH2(g) + 2 CO(g) + 1/2 H2(g)", "steps": [{"step": "Rh(Me-amd)(CO)2(g) → Rh(Me-amd)(CO)2*", "values": "as above"}, {"step": "Rh(Me-amd)(CO)2* → Rh(CO)2* + Me-amd*", "values": "as above"}, {"step": "Me-amd* → CH3NC(CH3)NCH2* + H*", "values": "as above"}, {"step": "CH3NC(CH3)NCH2* → CH3NC(CH3)NCH2(g)", "values": "as above"}, {"step": "Rh(CO)2* → Rh(CO)* + CO*", "values": "as above"}, {"step": "Rh(CO)* → Rh* + CO*", "values": "as above"}, {"step": "CO* → CO(g)", "times": "2", "values": "as above"}, {"step": "2 H* → H2*", "times": "1/2", "values": "as above"}, {"step": "H2* → H2(g)", "times": "1/2", "values": "as above"}, {"step": "Rh* → Rh(s)", "values": "as above"}]}, "by_thermodynamics": {"about": "Each reactant's most favourable overall reaction by itself or with the film, whatever its rate, among the calculated solids and this network's gases, by rev-vdW-DF2's free energy at 300 °C.", "Rh(Me-amd)(CO)2": {"reaction": "10/3 RhAl(s) + Rh(Me-amd)(CO)2(g) → 2/3 Al2O3(s) + 2 AlN(s) + 13/3 Rh(s) + 15/4 C(s) + 9/4 CH4(g)", "electronic energy, and free energy at 200, 300 and 400 °C with each gas at 1 bar, in eV": {"rev-vdW-DF2": [-8.71, -8.67, -8.63, -8.59], "r²SCAN+rVV10": [-9.31, -9.28, -9.24, -9.19], "optB88-vdW": [-9.51, -9.48, -9.44, -9.39], "RPBE": [-5.64, -5.6, -5.56, -5.52]}, "agreement": "The functionals agree on the sign at 300 °C, where they differ by up to 3.88 eV, or 47% of its mean size."}, "AlCl3": {"reaction": "AlCl3(g) → 1/2 [AlCl3]2(g)", "electronic energy, and free energy at 200, 300 and 400 °C with each gas at 1 bar, in eV": {"rev-vdW-DF2": [-0.63, -0.22, -0.14, -0.06], "r²SCAN+rVV10": [-0.72, -0.3, -0.23, -0.15], "optB88-vdW": [-0.65, -0.24, -0.16, -0.08], "RPBE": [-0.46, -0.05, 0.03, 0.11]}, "agreement": "The functionals disagree on the sign at 300 °C, where they differ by up to 0.26 eV, or 186% of its mean size."}, "H2": "none"}, "decomposition_in_the_gas": {"method": "Single points in Gaussian bases in our DFT code, on PBE0-D3(BJ) structures, for the single steps that a search with the learned potential OrbMol-v2 found likeliest. Saddles have transition-state theory's rates, and bonds that break without one a ceiling, from rejoining at every collision. The rates are for 10 Pa of the vapour in 100 Pa of N2, and are forward ones alone, so less is lost where the products rejoin. Surfaces, chains and routes of several steps aren't counted, and can be far faster. Against 5 measured rates of silanes' and aluminium alkyls' eliminations at high pressure, the rates were off by a mean factor of 18.1 in ωB97M-V, 19.8 in PBE0-D3(BJ) and 86.0 in r²SCAN-D4. As free-energy barriers, in ωB97M-V, 8 differences between them of over 0.2 eV (0.68 on average) were 29% off, and 100% had the right sign. So ωB97M-V missed our pass mark (tenfold, with differences under 50% off and 85% right in sign). No transition metal's rate was checked, nor the slowing at low pressure. These rates aren't in the simulation.", "Rh(Me-amd)(CO)2": {"fastest_at_400_°C": "Rh(Me-amd)(CO)2 → Rh(Me-amd)(CO) + CO", "log10 of a ceiling on the calculated channels' forward rate per second at 200, 300 and 400 °C": {"ωB97M-V": [-3.4, 0.4, 3.0], "PBE0-D3(BJ)": [-6.4, -2.1, 0.9], "r²SCAN-D4": [-8.4, -3.7, -0.4], "ωB97M(2)": [-6.0, -1.8, 1.2], "CCSD(T)": [-5.2, -1.1, 1.8]}}, "AlCl3": {"fastest_at_400_°C": "AlCl3 → AlCl2 + Cl", "log10 of a ceiling on the calculated channels' forward rate per second at 200, 300 and 400 °C": {"ωB97M-V": [-40.4, -30.4, -24.0], "PBE0-D3(BJ)": [-38.6, -28.8, -22.6], "r²SCAN-D4": [-38.8, -29.1, -22.9], "ωB97M(2)": [-39.3, -29.6, -23.4], "CCSD(T)": [-39.3, -29.6, -23.4]}, "notes_on_the_results": {"doubts": ["The splitting of Al2Cl6 isn't counted as decomposition. In ωB97M-V, 0.134% of the formula units in 10 Pa are single AlCl3 at 100 °C, and 99.8% at 400 °C. The total lacks their reactions with each other, and the oligomers' own channels."]}}, "H2": {"fastest_at_400_°C": "H2 → 2 H", "log10 of a ceiling on the calculated channels' forward rate per second at 200, 300 and 400 °C": {"ωB97M-V": [-39.8, -31.6, -25.8], "PBE0-D3(BJ)": [-38.0, -30.1, -24.5], "r²SCAN-D4": [-39.4, -31.3, -25.6], "ωB97M(2)": [-39.8, -31.6, -25.8], "CCSD(T)": [-40.2, -31.9, -26.1]}}}}, "simulated_growth": {"about": "Simulated every 25 °C. Growth is the metal's atoms a nm² in the last cycle, and counts from 0.15. It's unlimited, as in chemical vapour deposition, if it's over 30 or if a dose of the precursor by itself still deposits over a quarter as much after 200 to 1,900 s of it, on the shared steps, which lack any traps or routes that this cycle's add. That deposit may then still be changing, by tenfold or more. What one reactant deposits otherwise is named at about that share, and etching is a net loss of the metal. Such rates assume an endless supply of gas. Self-limited growth needn't be saturated, since the cycle may clear the residues that stop a reactant by itself. A window is where growth is self-limited, the metal's share of the deposit is within 9 at.% of the film's, the precursor doesn't go on depositing with its residues, and no foreign solid is named. One is named only if it's favoured at the end of every dose (in unlimited growth, of the precursor's), among the elements and the incomplete set of compounds, nearly all binary, that were calculated. The face also has to hold over one atom a nm² of each of its foreign elements, even if only in whole ligands, so a solid may be favoured within a window too. Of several, the one that gains most for each of its atoms is named, though another may be more stable. Wherever growth passed those tests as self-limited, up to five cycles were also run with the precursor's dose 100 times as long, and likewise with that of any co-reactant with Al or Zn. The precursor's part of a deposit is its metal, and that co-reactant's is all the rest. Unless that part was then under 4.5 atoms a nm², or under 7.5 times the usual growth, whole runs followed with the dose 10 and 100 times as long, and one that swings gives its mean. A rise from one length to the next is steep if each usual dose's length adds over 0.15 atoms a nm², and over a quarter of the usual growth. Growth doesn't count as self-limited where that part passes 45 atoms a nm² (80 for the precursor on a metal, with a co-reactant of Si or B, or with one of Al or Zn where the precursor alone deposits under 0.15) with or after a steep rise, even if it then levels off. Where the hundredfold dose gave under 45, but over 13.5 and over 22.5 times the usual growth, a dose 1,000 times as long was run too, which counts only if its own rise is steep. All those runs start from the clean face, which a longer dose can poison sooner, so a rise can be missed. The amounts are given up to 400 °C, and not for the further runs. All four functionals put every checked deposition from a halide, a carbonyl or RuO4 too far uphill, by about half of its enthalpy's mean size, so a lack of growth, or etching, may be false even where they agree.", "doubt": "Any metal from the precursor by itself grows at this compound face's rates, though it would soon cover the face, so such growth may be false. As the precursor lands, a ligand already lets go of much of its hold on the metal, so its binding includes that, and its first barriers aren't those of the whole molecule. Whether a search finds such a form is partly chance, and can make similar precursors' binding differ by over 2 eV. The precursor's carbon has no sink in the model's main runs, so any that stays shuts the face, and limits the growth by assumption. A lack of deposition by the precursor alone, or a window's upper end, is therefore no sign that it's stable. In the other limit, if its carbon can also become graphite with no barrier, which may be too easy, the precursor alone first goes on depositing at 100 °C in rev-vdW-DF2. Only bare C atoms and chains become graphite, so any other fragments can jam the face, and delay that by over 100 K.", "rev-vdW-DF2": {"outcomes": {"50 °C": "no growth of RhAl", "75 to 125 °C": "unlimited growth, off the film's composition, with solid Al2O3 favoured", "150 °C": "unlimited growth, off the film's composition, with solid C favoured", "175 to 200 °C": "unlimited growth, off the film's composition, with solid AlN favoured", "225 °C": "unlimited growth, off the film's composition, with solid Al2O3 favoured", "250 to 650 °C": "unlimited growth, off the film's composition, with solid C favoured"}, "°C": [100, 150, 200, 250, 300, 350, 400], "Rh in a cycle": [2.0, 31, 570, 4800, 18000, 30000, 43000], "Al in a cycle": [0, 0.023, 0.73, 1.5, 1.6, 1.4, 1.3], "Rh from the precursor alone, with no sink for its carbon": [0.78, 30, 560, 4800, 18000, 30000, 42000], "Rh from the precursor alone, if its residues can form solids, and its carbon graphite, with no barrier": [0.78, 31, 570, 4800, 18000, 30000, 52000], "C left in broken ligands by its first dose": [0.016, 0.83, 3.4, 4.8, 4.7, 4.8, 5.6], "at_50_°C_where_the_cycles_give_no_growth": {"left_on_each_nm2": {"Rh(CO)2*": 3.5, "Cl*": 3.1, "H*": 0.94, "AlCl2*": 0.75}, "most_limiting_step": "Rh(CO)* → Rh* + CO*, in the dose and purge of H2. Its barrier on the bare face is 0.42 eV. Made ten times faster both ways, it raises the growth a few cycles later from 0.013 to 0.029, the most of 10 tried that pile up no residue. Over the last 20 of 200 more cycles the mean growth is 0.046 with that haste, and 0.014 without. It makes a bare adatom, which real growth may not need."}}, "r²SCAN+rVV10": {"outcomes": {"50 °C": "no growth of RhAl", "75 °C": "no growth of RhAl, with solid Al2O3 favoured", "100 to 250 °C": "unlimited growth, off the film's composition, with solid Al2O3 favoured", "275 to 650 °C": "unlimited growth, off the film's composition, with solid C favoured"}, "°C": [100, 150, 200, 250, 300, 350, 400], "Rh in a cycle": [1.2, 17, 360, 5000, 37000, 97000, 120000], "Al in a cycle": [0, 0, 0.074, 0.65, 1.2, 1.6, 1.4], "Rh from the precursor alone, with no sink for its carbon": [0.4, 17, 360, 5000, 37000, 97000, 120000], "Rh from the precursor alone, if its residues can form solids, and its carbon graphite, with no barrier": [0.4, 17, 360, 5000, 37000, 97000, 120000], "C left in broken ligands by its first dose": [0.013, 0.021, 0.12, 0.62, 2.2, 4.3, 4.6], "at_75_°C_where_the_cycles_give_no_growth": {"left_on_each_nm2": {"Cl*": 5.9, "H*": 4.7, "Rh(CO)2*": 3.4, "CO*": 0.2}, "most_limiting_step": "Rh(CO)* → Rh* + CO*, in the dose and purge of AlCl3. Its barrier on the bare face is 0.38 eV. Made ten times faster both ways, it raises the growth a few cycles later from 0.13 to 0.41, the most of 5 tried that pile up no residue. Over the last 20 of 200 more cycles the mean growth is 0.41 with that haste, and 0.13 without. It makes a bare adatom, which real growth may not need."}}, "optB88-vdW": {"outcomes": {"50 °C": "no growth of RhAl, with solid Al2O3 favoured", "75 to 100 °C": "unlimited growth, off the film's composition, with solid Al2O3 favoured", "125 to 150 °C": "unlimited growth, off the film's composition, with solid C favoured", "175 to 225 °C": "unlimited growth, off the film's composition, with solid AlN favoured", "250 to 650 °C": "unlimited growth, off the film's composition, with solid C favoured"}, "°C": [100, 150, 200, 250, 300, 350, 400], "Rh in a cycle": [4.5, 64, 290, 1800, 7000, 13000, 12000], "Al in a cycle": [0, 0.0055, 0.2, 1.2, 1.3, 1.4, 1.3], "Rh from the precursor alone, with no sink for its carbon": [1.7, 24, 250, 1600, 6800, 13000, 11000], "Rh from the precursor alone, if its residues can form solids, and its carbon graphite, with no barrier": [1.7, 26, 250, 1800, 7000, 14000, 24000], "C left in broken ligands by its first dose": [0.2, 8.6, 13, 4.9, 4.9, 5.2, 7.5], "at_50_°C_where_the_cycles_give_no_growth": {"left_on_each_nm2": {"Cl*": 4.5, "Rh(CO)2*": 3.5, "AlCl3*": 0.66, "H*": 0.11}, "most_limiting_step": "Rh(CO)* → Rh* + CO*, in the dose and purge of AlCl3. Its barrier on the bare face is 0.46 eV. Made ten times faster both ways, it raises the growth a few cycles later from 0.044 to 0.13, the most of 6 tried that pile up no residue. Over the last 20 of 200 more cycles the mean growth is 0.15 with that haste, and 0.05 without. It makes a bare adatom, which real growth may not need."}}, "RPBE": {"outcomes": {"50 °C": "no growth of RhAl", "75 to 225 °C": "unlimited growth, off the film's composition", "250 to 400 °C": "unlimited growth, off the film's composition, with solid C favoured", "425 to 475 °C": "unlimited growth, off the film's composition", "500 to 650 °C": "unlimited growth, off the film's composition, with solid C favoured"}, "°C": [100, 150, 200, 250, 300, 350, 400], "Rh in a cycle": [2.6, 62, 600, 2700, 9000, 18000, 33000], "Al in a cycle": [0, 0.0056, 0.15, 1.2, 1.4, 1.1, 0.22], "Rh from the precursor alone, with no sink for its carbon": [2.5, 62, 600, 2700, 9000, 18000, 33000], "Rh from the precursor alone, if its residues can form solids, and its carbon graphite, with no barrier": [2.5, 62, 600, 2700, 9000, 18000, 34000], "C left in broken ligands by its first dose": [0, 0, 0, 0.0087, 0.13, 0.23, 0.38], "at_50_°C_where_the_cycles_give_no_growth": {"left_on_each_nm2": {"CO*": 4.0, "Cl*": 2.5, "Rh*": 0.11}, "most_limiting_step": "CO* → CO(g), in the dose and purge of Rh(Me-amd)(CO)2. Its barrier on the bare face is 1.52 eV. Made ten times faster both ways, it raises the growth a few cycles later from 0.11 to 0.32, the most of 8 tried that pile up no residue. Over the last 20 of 200 more cycles the mean growth is 0.32 with that haste, and 0.11 without."}}, "rev-vdW-DF2, if every adsorbate crowds every other": {"50 °C": "no growth of RhAl, with solid Al2O3 favoured", "75 °C": "self-limited growth, off the film's composition, with solid Al2O3 favoured", "100 to 125 °C": "unlimited growth, off the film's composition, with solid Al2O3 favoured", "150 to 175 °C": "unlimited growth, off the film's composition", "200 to 650 °C": "unlimited growth, off the film's composition, with solid C favoured"}, "rev-vdW-DF2, if a metal atom can join or leave the film with one halogen, as at a kink": {"50 °C": "no growth of RhAl", "75 to 125 °C": "unlimited growth, off the film's composition, with solid Al2O3 favoured", "150 °C": "unlimited growth, off the film's composition, with solid C favoured", "175 to 200 °C": "unlimited growth, off the film's composition, with solid AlN favoured", "225 °C": "unlimited growth, off the film's composition, with solid Al2O3 favoured", "250 to 650 °C": "unlimited growth, off the film's composition, with solid C favoured"}}, "one_simulated_cycle": {"about": "Cycle 100 of rev-vdW-DF2's simulation at 75 °C, on each nm². Only the largest amounts are given.", "doses": [{"dose": "Rh(Me-amd)(CO)2", "gases_given_off_less_taken_up": {"CO(g)": 0.41, "Rh(Me-amd)(CO)2(g)": -0.23, "CH3NC(CH3)NCH2(g)": 0.23, "H2(g)": 0.19}, "left_after_its_purge": {"Cl*": 6.0, "Rh(CO)2*": 3.5, "H*": 0.3, "CO*": 0.051}, "change_in_solids": {"Rh(s)": 0.07}}, {"dose": "AlCl3", "gases_given_off_less_taken_up": {"AlCl3(g)": 0.19, "[AlCl3]2(g)": -0.095, "H2(g)": 0.081, "CO(g)": 0.031}, "left_after_its_purge": {"Cl*": 6.0, "Rh(CO)2*": 3.4, "CO*": 0.2, "H*": 0.14}, "change_in_solids": {"Rh(s)": 0.088}}, {"dose": "H2", "gases_given_off_less_taken_up": {"H2(g)": -0.15, "CO(g)": 0.026}, "left_after_its_purge": {"Cl*": 6.0, "Rh(CO)2*": 3.3, "H*": 0.44, "CO*": 0.32}, "change_in_solids": {"Rh(s)": 0.076}}]}, "simulated_window_up_to_400_°C": {"rev-vdW-DF2": "none", "r²SCAN+rVV10": "none", "optB88-vdW": "none", "RPBE": "none", "agreement": "No functional has one.", "rev-vdW-DF2, if every adsorbate crowds every other": "none", "rev-vdW-DF2, if a metal atom can join or leave the film with one halogen, as at a kink": "none"}}